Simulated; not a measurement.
{"formula": "HfSnS4", "space_group": "C2/m", "property": "orbital make-up of the electronic states", "method": {"name": "r²SCAN+rVV10, with Löwdin's projections of the states", "program": "our DFT code", "known_error": "In our tests on 61 crystals, our DFT code and VASP agreed within 0.05 eV on a centre and 1 point on a share nine times in ten, but another choice of orbitals often changes a share by 10 to 60% of itself, and typically moves a centre by 0.1 eV, or by 0.3 for an early metal's d and 0.7 for a metal's p."}, "notes": ["Our DFT code projects the states on free atoms' orbitals, made orthogonal by Löwdin's method, and our own script averages over energy, so counts and shares are approximate.", "A shell's centre is the mean energy of the middle 80% of its filled states, over all its element's atoms, and its marks are the means around their 10% and 90% points. Its count includes its share of the bonds, so a formally empty shell has one too.", "Energies are from the valence-band top, and states are counted down to −17 eV. A shell may have gaps between its marks, so its centre is a mean and needn't be a level. Weight in a distant band can pull a mark far out, and the centre too.", "The shares of the highest filled and the lowest empty state are means over any states that are degenerate with them. Those within 0.3 eV can differ, since a flatter band nearby can outweigh that state.", "The rest of the states lies in shells that aren't named, such as most elements' outer s, or in no orbital, as between the atoms. Most metals' empty p shells aren't projected on, so their neighbours' counts and shares take in part of that weight.", "These states are calculated without spin–orbit coupling, which would split Hf 5d and Sn 5p."], "caution": "The crystal's structure or ground state is in some doubt; see the notes after the results.", "structure": {"cell": {"a": 13.392, "b": 3.637, "c": 6.375, "beta": 117.42}, "sites": [["Hf", "2a", 0, 0, 0], ["Sn", "2d", 0, 0.5, 0.5], ["S", "4i", 0.1224, 0, 0.4545], ["S", "4i", 0.3781, 0, 0.0427]], "relaxed_in": "r²SCAN+rVV10", "starting_structure": "a calculated one from the Alexandria database"}, "values": {"filled_shells": {"Hf 5d": {"electrons_per_atom": 2.5, "centre_eV": null, "lower_mark_eV": null, "upper_mark_eV": -1.4}, "Sn 5s": {"electrons_per_atom": 1.1, "centre_eV": -8.1, "lower_mark_eV": -13.7, "upper_mark_eV": -5.6}, "Sn 5p": {"electrons_per_atom": 2.0, "centre_eV": null, "lower_mark_eV": null, "upper_mark_eV": -2.4}, "S 3p": {"electrons_per_atom": 4.6, "centre_eV": -2.27, "lower_mark_eV": -4.7, "upper_mark_eV": -0.7}}, "shares_within_0.3_eV_of_the_valence_band_top_percent": {"S 3p": 96, "Hf 5d": 1, "the rest": 2}, "shares_within_0.3_eV_of_the_conduction_band_bottom_percent": {"Hf 5d": 34, "Sn 5s": 32, "S 3p": 29, "Sn 5p": 1, "the rest": 4}, "shares_of_the_highest_filled_state_percent": {"S 3p": 98, "the rest": 2}, "shares_of_the_lowest_empty_state_percent": {"Sn 5s": 34, "Hf 5d": 32, "S 3p": 29, "the rest": 4}}, "ground_state": {"method": "r²SCAN+rVV10", "program": "our DFT code", "energy_above_hull_meV_per_atom": 61, "magnetic_order": "none"}, "notes_on_the_results": {"notes": ["Part of Hf 5d lies far down, among the s bands, which pull its lower mark down to −11.9 eV, and can pull its centre too, which comes out at −3.84 eV, so neither is given as a value.", "Part of Sn 5p lies far down, among the s bands, which pull its lower mark down to −12.8 eV, and can pull its centre too, which comes out at −6.25 eV, so neither is given as a value.", "The remaining notes are on the crystal's structure and ground state.", "In r²SCAN+rVV10, a gap as narrow as this crystal's is often half the real one, or less."]}, "run_times": {"this_property": ["Our DFT code, r²SCAN+rVV10 single point with density of states (6 atoms, 405 k-points, 2,560-point k-mesh for the density of states): 26 s on 16 vCPUs (AMD EPYC)."]}}